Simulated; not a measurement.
{"formula": "C22H42", "space_group": "P-1", "property": "effective masses", "method": {"name": "r²SCAN+rVV10 without spin–orbit coupling or phonons, as the bare bands' conductivity masses, averaged over each edge's carriers at 300 K", "program": "The DFT code and BoltzTraP2 26.3.1"}, "notes": ["A carrier's mass is the harmonic mean over directions.", "The distance to the next band is the least at one k-point, among the states within 0.1 eV of the edge.", "Values are capped at 50 mₑ. A heavier mass is only rough, and the interpolation's noise can make it far too light.", "Coordinates of k are in the reciprocal axes of the conventional cell.", "The remaining notes are on the crystal's structure and ground state.", "In a crystal of molecules, the gap in r²SCAN+rVV10 was typically 35 to 45% narrower than by G₀W₀ in our tests."], "caution": "Some of these results are doubtful; see the notes after them.", "structure": {"cell": {"a": 6.072, "b": 8.08, "c": 10.425, "alpha": 87.68, "beta": 87.51, "gamma": 68.33}, "sites": [["C", "2i", 0.0145, 0.2264, 0.3003], ["C", "2i", 0.0152, 0.9213, 0.2514], ["C", "2i", 0.0448, 0.2811, 0.4161], ["C", "2i", 0.0817, 0.5512, 0.5119], ["C", "2i", 0.1389, 0.4709, 0.8109], ["C", "2i", 0.1695, 0.0346, 0.262], ["C", "2i", 0.1788, 0.6476, 0.7889], ["C", "2i", 0.1866, 0.709, 0.926], ["C", "2i", 0.3134, 0.0305, 0.1357], ["C", "2i", 0.3528, 0.9357, 0.3631], ["C", "2i", 0.4244, 0.617, 0.7262], ["H", "2i", 0.0378, 0.5022, 0.146], ["H", "2i", 0.064, 0.0923, 0.6546], ["H", "2i", 0.0351, 0.7089, 0.9856], ["H", "2i", 0.128, 0.0245, 0.8157], ["H", "2i", 0.1262, 0.7879, 0.22], ["H", "2i", 0.1531, 0.3969, 0.7242], ["H", "2i", 0.1394, 0.5895, 0.418], ["H", "2i", 0.1863, 0.1892, 0.4728], ["H", "2i", 0.2069, 0.0576, 0.0509], ["H", "2i", 0.2419, 0.4607, 0.5566], ["H", "2i", 0.2009, 0.8386, 0.9307], ["H", "2i", 0.2698, 0.9225, 0.4561], ["H", "2i", 0.2683, 0.3845, 0.8782], ["H", "2i", 0.3445, 0.6126, 0.9703], ["H", "2i", 0.4003, 0.1273, 0.1362], ["H", "2i", 0.4426, 0.5692, 0.6288], ["H", "2i", 0.4515, 0.8984, 0.1253], ["H", "2i", 0.4521, 0.8012, 0.3297], ["H", "2i", 0.4797, 0, 0.3763], ["H", "2i", 0.4582, 0.7409, 0.7211], ["H", "2i", 0.4364, 0.4801, 0.2167]], "relaxed_in": "r²SCAN+rVV10", "starting_structure": "a measured one from the Crystallography Open Database"}, "values": {"electron_mass_mₑ": 2.4, "electron_masses_by_direction_mₑ": {"at 9° from [1−10]": 1.2, "at 18° from [10−1]": 3.0, "at 26° from [111]": 11}, "electron_density_of_states_mass_mₑ": 3.7, "effective_density_of_conduction_states_at_300_K_per_cm3": 1.8e+20, "conduction_bottom_at": "zone-boundary point k = (0.5, 0.5, 0.5)", "distance_to_the_next_conduction_band_eV": 0.13, "hole_mass_mₑ": 5.9, "hole_masses_by_direction_mₑ": {"at 4° from a": 2.4, "at 5° from the normal to the ac plane": 13, "at 2° from the normal to the ab plane": "over 50"}, "hole_density_of_states_mass_mₑ": 5.7, "effective_density_of_valence_states_at_300_K_per_cm3": 3.5e+20, "valence_top_at": "zone-boundary point k = (0, 0.5, 0.5)", "distance_to_the_next_valence_band_eV": 0.31}, "ground_state": {"method": "r²SCAN+rVV10", "program": "dft", "energy_above_hull_meV_per_atom": 84, "magnetic_order": "none"}, "notes_on_the_results": {"notes": ["Holes, whose edge lies at the zone-boundary point k = (0, 0.5, 0.5): 2.43 mₑ at 4° from a, 12.9 at 5° from the normal to the ac plane and 50 at 2° from the normal to the ab plane, with a harmonic mean of 5.90. Their density-of-states mass, with all bands and valleys, is 5.74 mₑ. At the edge's own wavevector, the next band lies 0.42 eV lower. Among the states within 0.1 eV of the edge, that vertical distance falls to about 0.31 eV.", "The remaining notes are on the crystal's structure and ground state.", "Its volume ends 7% smaller than in the measured structure from which it began. The calculation leaves out thermal and zero-point expansion."], "on_the_method": {"known_error": "We have no test on crystals of molecules or on bands as narrow as its holes', whose masses depend strongly on the functional, and whose real carriers often hop as small polarons."}}, "run_times": {"this_property": ["r²SCAN+rVV10 single point with band energies, 6 runs (64 atoms, 24 k-points): from 8 s (bands at 1 k-point) to 31 s (bands at 320 k-points) on 16 vCPUs (AMD EPYC), summing to 2.1 min.", "BoltzTraP2, band interpolation and Boltzmann transport (64 atoms, 5 bands, 580 irreducible k-points): 7 s on 4 vCPUs (AMD EPYC).", "Together these used 34 vCPU-minutes."]}}